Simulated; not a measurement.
{"series": "desorption of a radical, as the site changes (reaction: CH₃* → CH₃(g); crystal: GaAs; face: (001)-β2(2×4); cover of the other sites: none; other atom's group: nothing)", "what_changes": "the site", "about": "These values are gathered from the members' own records, and the series may have further members that aren't given here. A pair of members is compared in the methods that have both. The methods disagree on it if two put it in opposite orders, each by more than any stated margin, and it's otherwise too close to tell if one is within that margin. Signs are counted likewise. A percentage is null where the mean size is within the margin. Agreement between methods doesn't show that they're right.", "quantities": [{"quantity": "the desorption energy, in eV", "methods_and_checks": ["Plane-wave PAW DFT on slabs in the DFT code, with no zero-point terms. A learned potential proposed the structures, r²SCAN+rVV10 converged them, and any other method is a single point on those. Too few measurements were found to check this sort of step. Against the measured barrier to methyl's desorption from GaAs(001), whose face and coverage needn't be ours, r²SCAN+rVV10 was 0.37 eV too low (19% of its size). On the same structures the error was 0.26 eV (13%) in HSE06-D3(BJ), 0.36 eV (18%) in rev-vdW-DF2, 0.74 eV (38%) in RPBE. RPBE has no dispersion term, so can put a state that dispersion binds, as it does a large adsorbed molecule, far too high. The methods' agreement is therefore also counted without it."], "members": [{"member": "at a surface As atom", "r²SCAN+rVV10": 1.42, "HSE06-D3(BJ)": 1.55, "rev-vdW-DF2": 1.5, "RPBE": 1.13}, {"member": "at a surface Ga atom at the trench's edge", "r²SCAN+rVV10": 1.58, "HSE06-D3(BJ)": 1.69, "rev-vdW-DF2": 1.6, "RPBE": 1.21}], "agreement": {"margin": 0.03, "all methods but RPBE": {"on_each_member's_sign": {"agree": 2, "disagree": 0}, "on_each_pair's_order": {"agree": 1, "disagree": 0}}, "all methods": {"on_each_member's_sign": {"agree": 2, "disagree": 0}, "on_each_pair's_order": {"agree": 1, "disagree": 0}}, "HSE06-D3(BJ) against r²SCAN+rVV10": {"on_each_member's_sign": {"agree": 2, "disagree": 0}, "on_each_pair's_order": {"agree": 1, "disagree": 0}, "mean_difference": 0.12, "mean_absolute_difference_as_percent_of_the_mean_size": 8.0, "mean_absolute_difference_in_changes_between_members_as_percent_of_their_mean_size": 12.5}, "rev-vdW-DF2 against r²SCAN+rVV10": {"on_each_member's_sign": {"agree": 2, "disagree": 0}, "on_each_pair's_order": {"agree": 1, "disagree": 0}, "mean_difference": 0.05, "mean_absolute_difference_as_percent_of_the_mean_size": 3.3, "mean_absolute_difference_in_changes_between_members_as_percent_of_their_mean_size": 37.5}, "RPBE against r²SCAN+rVV10": {"on_each_member's_sign": {"agree": 2, "disagree": 0}, "on_each_pair's_order": {"agree": 1, "disagree": 0}, "mean_difference": -0.33, "mean_absolute_difference_as_percent_of_the_mean_size": 22.0, "mean_absolute_difference_in_changes_between_members_as_percent_of_their_mean_size": 50.0}}}]}